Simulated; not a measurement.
{"formula": "CrSb2", "space_group": "P-1", "property": "electric field gradients and quadrupole couplings", "method": {"name": "r²SCAN", "program": "dft", "known_error": "In our tests on 74 crystals, none a known magnet or with a U, 83 quadrupole couplings lay typically 10% from the measured ones, but small ones can be far off, and in four salts with nearly degenerate d orbitals Fe's Mössbauer splittings were mostly 1.6 to 3 times too large."}, "notes": ["The gradients are for atoms at rest. Vzz is the tensor's principal value of largest size. A coupling is the size of eQVzz/h, for the isotope's tabulated quadrupole moment Q (Stone, IAEA, INDC(NDS)-0833, 2021). A site's number counts its element's sites in the structure's order.", "Spin–orbit coupling is left out, which can move the gradients at and beside Sb. In our tests it moved some heavy elements' by next to nothing, and Bi's in Bi₂Se₃ by over half.", "The gradients are those of the magnetic state, whose order, uneven filling of the orbitals or slight distortion can give a site a gradient or an asymmetry that the structure's symmetry forbids. Where it makes a site's atoms differ, the largest is given. An NQR line leaves out the hyperfine field of that order, which would split it.", "The remaining notes are on the crystal's structure and ground state.", "r²SCAN puts the magnetic metals Cr, Fe and Co too low in energy beside many of their compounds, so one that has been made can seem unstable, most of all where that element is among its competing phases.", "r²SCAN can give a metal moments that are too large, or that the real one lacks, and can choose the wrong order.", "r²SCAN's large moments on Cr made several metals' volumes over 5% too large in our tests."], "caution": "Some of these results are doubtful; see the notes after them.", "values": {"sites": {"Cr": {"Vzz_1e21_V_per_m2": 1.7, "asymmetry": 0.86, "isotope": "53Cr", "quadrupole_coupling_size_MHz": 6.17, "highest_NQR_line_MHz": 3.44}, "Sb1": {"Vzz_1e21_V_per_m2": -30.0, "asymmetry": 0.91, "Vzz_axis": "at 54° to its shortest bond (to Cr)", "isotope": "121Sb", "quadrupole_coupling_size_MHz": 394, "highest_NQR_line_MHz": 106}, "Sb2": {"Vzz_1e21_V_per_m2": -25.9, "asymmetry": 0.95, "Vzz_axis": "at 52° to its shortest bond (to Cr)", "isotope": "121Sb", "quadrupole_coupling_size_MHz": 340, "highest_NQR_line_MHz": 90.6}}}, "structure": {"cell": {"a": 4.858, "b": 4.933, "c": 7.232, "alpha": 100.74, "beta": 109.12, "gamma": 103.45}, "sites": [["Cr", "2i", 0.2019, 0.4607, 0.2428], ["Sb", "2i", 0.1671, 0.3092, 0.5972], ["Sb", "2i", 0.2961, 0.9438, 0.1048]], "relaxed_in": "r²SCAN", "starting_structure": "a calculated one from the Materials Project"}, "ground_state": {"method": "r²SCAN", "program": "dft", "energy_above_hull_meV_per_atom": 159, "magnetic_order": "antiferromagnetic"}, "notes_on_the_results": {"notes": ["By Löwdin's projections, Sb1's p orbital along the axis of Vzz holds 1.37 electrons, and the two across it 1.05 each on average; Sb2's p orbital along the axis of Vzz holds 1.35 electrons, and the two across it 1.06 each on average. These counts move charge from anions to cations, so they compare only between sites with like neighbours, and to about 0.03 electron. In our tests such counts followed large changes of a gradient, but not always those of about 10%.", "At Cr, a coarser mesh of k-points may change the gradient by up to a quarter, or by 0.04 × 10²¹ V/m² where it is small.", "Where the asymmetry is near 1, Vzz's sign and axis say little.", "The remaining notes are on the crystal's structure and ground state.", "The crystal's relaxation began in space group I4/mcm with 6 atoms in the primitive cell, and didn't keep that symmetry.", "Another structure of this formula, a measured one (COD 9012573) in space group Pnnm, lies 143 meV per atom below the crystal.", "The ground state's bands, in r²SCAN, touch or overlap only slightly, and that functional can close a real gap."]}, "run_times": {"this_property": ["r²SCAN single point with electric field gradients, 2 runs (12 atoms, spin-polarised): 60 s (350 k-points) and 3.9 min (672 k-points) on 16 vCPUs (Intel Xeon).", "r²SCAN single point (12 atoms, 288 k-points, spin-polarised): 9.6 min on 4 vCPUs (Intel Xeon).", "Together these used 1.9 vCPU-hours."]}}